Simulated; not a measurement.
{"formula": "Ba3SrZn2W2O12", "space_group": "R3m", "property": "Bader charges", "method": {"name": "r²SCAN, with Bader's analysis of the density", "program": "our DFT code", "known_error": "In our tests on over 100 crystals, our DFT code's and VASP's mean charges of an element differed by 0.01 e in the median, and by about 0.3 e at most, in perchlorates, where our DFT code's match a calculation with all the electrons."}, "notes": ["A Bader charge is not an oxidation state: in a salt it's usually smaller, and in an alloy it also counts how the atoms share the space.", "Our own script averages the atoms' charges, and gives any maximum of the density on a bond between two like atoms of a non-metal or metalloid to those atoms.", "The values leave out spin–orbit coupling.", "The remaining notes are on the crystal's structure and ground state.", "In a wide-gap oxide of Ti, V, Nb, Ta, Mo or W, the gap in r²SCAN is typically 0 to 15% below the measured edge of absorption, by our tests."], "values": {"mean_charges_e": {"Ba": 1.6, "Sr": 1.67, "Zn": 1.4, "W": 3.09, "O": -1.29}, "mean_basin_volumes_Å3": {"Ba": 21.0, "Sr": 16.6, "Zn": 8.6, "W": 8.4, "O": 12.5}}, "structure": {"cell": {"a": 5.716, "c": 27.984}, "sites": [["Ba", "3a", 0, 0, 0], ["Ba", "3a", 0, 0, 0.2499], ["Ba", "3a", 0, 0, 0.4997], ["Sr", "3a", 0, 0, 0.7498], ["Zn", "3a", 0, 0, 0.1246], ["Zn", "3a", 0, 0, 0.6251], ["W", "3a", 0, 0, 0.3756], ["W", "3a", 0, 0, 0.8739], ["O", "9b", 0.1576, 0.8424, 0.8339], ["O", "9b", 0.1599, 0.8401, 0.3362], ["O", "9b", 0.1745, 0.8255, 0.0816], ["O", "9b", 0.1748, 0.8252, 0.5806]], "relaxed_in": "r²SCAN", "starting_structure": "a calculated one from the Materials Project"}, "ground_state": {"method": "r²SCAN", "program": "our DFT code", "energy_above_hull_meV_per_atom": 6, "magnetic_order": "none"}, "run_times": {"this_property": ["Our DFT code, r²SCAN single point with Bader charges (20 atoms, 196 k-points): 29 s on 4 vCPUs (AMD EPYC)."]}}